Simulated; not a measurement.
{"formula": "Zn4Te3Se", "space_group": "P-43m", "property": "point defect", "of": {"defect": "Al on Zn's site"}, "method": {"name": "HSE06 supercell at one k-point, with the atoms held where r²SCAN+rVV10 left them after a search in PBEsol, and corrected for its size", "program": "VASP 6.6.1, with our DFT code for the band gap and the permittivities, and pydefect 0.10.1 for the correction", "known_error": "Twenty donors' levels were 0.13 eV from measured ones on average, but the eight deeper than 0.1 eV were 0.3 off and the worst 1.2."}, "notes": ["Charges from +1 to −1 were calculated, in a supercell of 48 atoms whose images lie 10.3 Å apart. There, at one mean-value k-point, away from Γ, VASP relaxed eight defect structures with PBEsol, and then, with r²SCAN+rVV10, the best at each charge that the defect held. A relaxation stops, often at its first step in the second functional, once it is predicted to gain under 4 meV more in the first or 8 meV in the second, and that gain is counted. One that runs out of steps may have up to 50 meV left. The size correction (after Kumagai and Oba) uses a static permittivity of 10.2.", "A DX centre isn't ruled out, since the search has missed that deep state of charge −1 in other such donors. Only the nearest neighbours are listed, so longer bonds may be left out.", "A shallow level's depth isn't the hybrid's own, since the model takes its mass and permittivity from the study in r²SCAN.", "The remaining notes are on the crystal's structure and ground state.", "The gap in r²SCAN+rVV10 is typically 20 to 30% too narrow, by our tests.", "With spin–orbit coupling a gap in r²SCAN+rVV10 is usually too narrow, so it needn't be nearer the real one than the gap without."], "values": {"host_band_gap_eV": 2.08, "stable_charges": [1, 0], "transition_levels": [{"charges": "+1/0", "above_valence_band_eV": 2.07, "below_conduction_band_eV": 0.02, "kind": "shallow donor"}]}, "structure": {"cell": {"a": 5.974}, "sites": [["Zn", "4e", 0.2406, 0.2406, 0.2406], ["Te", "3c", 0, 0.5, 0.5], ["Se", "1a", 0, 0, 0]], "relaxed_in": "r²SCAN+rVV10", "starting_structure": "an ordered model of a disordered alloy, made by putting other elements into a structure from the Materials Project or the Crystallography Open Database and relaxing it with the learned potential PET-OMat"}, "ground_state": {"method": "r²SCAN+rVV10", "program": "our DFT code", "energy_above_hull_meV_per_atom": 18, "magnetic_order": "none"}, "notes_on_the_results": {"notes": ["VASP then ran HSE06 on two of the defect's structures and on the perfect cell, with the atoms held. Those are the states that were stable in r²SCAN or might become so, and the hybrid hasn't tested any other charge. The valence-band top is the perfect cell's highest level, moved by r²SCAN's step from its k-point to the true top, and the gap of 2.1 eV is HSE06's by our DFT code. These values leave out spin–orbit coupling, which narrows the ground state's gap by 0.24 eV.", "As the Fermi level rises through the gap, the defect's charge goes from +1 to 0. (+1/0) is shallow: no deeper state of its electron was found, and a hydrogen-like model with a calculated band mass of 0.14 free-electron masses binds it by roughly 0.018 eV. No negative state was found to be stable in the gap.", "Counting from the valence-band top, the study from r²SCAN+rVV10's energies, in the same gap, has (+1/0) shallow, about 0.018 eV from the conduction-band bottom by a hydrogen-like model.", "At a charge of +1, it has 1 Se at 2.45 Å and 3 Te at 2.61 Å, where Zn had 1 Se at 2.49 Å and 3 Te at 2.62 Å."]}, "run_times": {"this_property": ["Our DFT code, r²SCAN single point, 2 runs (8 atoms): 5 s (54 k-points) and 8 s (256 k-points) on 4 vCPUs (AMD EPYC 9R45).", "Our DFT code, r²SCAN single point with band energies, 3 runs (8 atoms): from 6 s (5×5×5 k-mesh, bands at 4 k-points) to 14 s (54 k-points, bands at 19 k-points) on 4 vCPUs, summing to 33 s.", "Our DFT code, HSE06 single point with band energies (8 atoms, 54 k-points, bands at 1 k-point): 15 s on 16 vCPUs (AMD EPYC).", "Our DFT code, r²SCAN DFPT Γ-point phonons, permittivity and Born charges with their ground state (8 atoms, 5×5×5 k-mesh, 5×5×5 k-mesh for the density and further k-points of its own for the field's response): 30 s on 16 vCPUs (AMD EPYC).", "pydefect, finite-size charge corrections, 9 runs: 2 s each on 4 vCPUs, summing to 18 s.", "Its runs, timed or not, include those on the perfect crystal, and the semilocal search for the defect's structures."]}}